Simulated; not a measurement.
{"formula": "ScIrPtGa", "space_group": "Pmmm", "property": "optical response and colour of a metal", "method": {"name": "r²SCAN", "program": "dft", "known_error": "In our tests on 21 metals, its reflectance near 633 nm missed the measured one by 4 percentage points in the median, but by 19 to 28 in copper, TiN and AuAl₂, and in an earlier test by 38 in VN."}, "notes": ["The spectrum is that of independent particles, without local fields or spin–orbit coupling. The free electrons' damping isn't calculated, but taken as 0.1 eV. The transitions between bands are smeared by 0.1 eV, and their lifetimes, which would smooth peaks and dips, are left out.", "A reflectance is a flat surface's at normal incidence, and the colour is that of its mirror reflection in daylight. They and ε are means over polarisations. The film is free-standing and has that mean ε, and the sunlight is AM1.5G. The sphere is far smaller than the wavelength, and a value for a range is a mean over photon energy. The dip is the lowest clear local minimum from 390 to 750 nm, and its place is only rough.", "The lowest plasmon is taken as the first energy at which ε₁ rises through zero with an ε₂ under 2, or under 5 if that zero is sharp. The strongest peak of energy loss can lie far higher. Over 8 eV ε₁ often grazes zero, so the plasmon can be many eV wide, and another zero could have counted. Its energy hasn't been tested against measurement."], "values": {"unscreened_plasma_energy_of_free_electrons_eV": 5.67, "least_unscreened_plasma_energy_over_polarisations_eV": 4.25, "polarisation_of_plasmon_and_onset": "along a", "lowest_plasmon_eV": 14.55, "interband_onset_eV": null, "reflectance_percent": {"450 nm": 51, "550 nm": 47, "633 nm": 50, "650 nm": 51}, "permittivity_at_633_nm": {"ε1": 4.5, "ε2": 14}, "dip_in_reflectance": {"wavelength_nm": 550, "reflectance_percent": 47}, "interband_ε2": {"0.5 eV": 36, "0.75 eV": 19, "1 eV": 17, "1.25 eV": 20, "1.5 eV": 18, "2 eV": 14, "3 eV": 16, "5 eV": 12}, "colour_CIELAB": {"L*": 75, "a*": 2, "b*": -2, "C*": 3}, "sunlight_absorbed_by_an_opaque_piece_percent": 43, "daylight_through_a_10_nm_film_percent": 27, "width_of_hyperbolic_range_eV": 0.0, "absorption_of_a_small_sphere_in_water_um2_per_um3": {"400 to 700 nm": 14, "700 to 1350 nm": 5.5}, "mean_interband_ε2_from_800_to_2500_nm": 20}, "structure": {"cell": {"a": 3.613, "b": 4.128, "c": 4.155}, "sites": [["Sc", "1a", 0, 0, 0], ["Ir", "1f", 0.5, 0.5, 0], ["Pt", "1d", 0.5, 0, 0.5], ["Ga", "1g", 0, 0.5, 0.5]], "relaxed_in": "r²SCAN", "starting_structure": "a calculated one from the Alexandria database"}, "ground_state": {"method": "r²SCAN", "program": "dft", "energy_above_hull_meV_per_atom": 61, "magnetic_order": "none"}, "notes_on_the_results": {"notes": ["The free electrons' plasma energy is 5.67 eV (7.7 along a, 4.3 along b and 4.3 along c). The plasmon is given for light polarised along a, where the crystal conducts best. That polarisation's ε₁ first rises through zero at 2.30 eV, but with an ε₂ of 13 that is too damped to count as a plasmon. The lowest zero that is sharp, or has little loss, is the plasmon at 14.55 eV.", "Up to 8 eV, the mean ε₂ of the transitions between bands has a local peak of 18 at 2.6 eV. For light polarised along a, the ε₂ of the transitions between bands is already over 1 at 0.3 eV, the lowest energy that is looked at, so no onset is given. A clear window, in which it stays under 1 just above the plasmon, is looked for only where the plasmon lies under 5 eV.", "At 633 nm, by axis, ε is −7.6 + 11i along a, 13 + 16i along b and 8.3 + 15i along c. Depending on the polarisation, it reflects 62% along a, 45% along b and 43% along c, a contrast of 19 points.", "The absorption of a small sphere of it in water has no strong, clear peak between 0.5 and 5 eV, but rises to 40 μm² per μm³ by 5 eV. The sphere's plasmon needs ε₁ near −3.5 and a small ε₂.", "From 0.99 eV to 2.30 eV, ε₁ is negative for one polarisation and positive for another, and that is the widest of several such stretches. But to count as hyperbolic it has to be larger in size than ε₂ in both, and no such range is 0.05 eV wide. Within that stretch it comes nearest at 1.92 eV, where ε is −8.7 + 11i along a, 12 + 16i along b and 7.8 + 15i along c."]}, "run_times": {"this_property": ["r²SCAN single point with independent-particle optics (4 atoms, 972 k-points, 66 bands, k·p interpolation between the k-points): 56 s on 4 vCPUs (AMD EPYC)."]}}